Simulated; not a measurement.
{"property": "adsorption energy", "adsorbate": "F2", "adsorbate_name": "fluorine", "adsorbate_formula": "F2", "surface": "Ru(0001), with a full layer of H in fcc hollows", "series": ["Adsorption of the halogens on Ru(0001), with a full layer of H in fcc hollows, changing the halogen", "Adsorption of fluorinating gases on Ru(0001), with a full layer of H in fcc hollows, changing the gas", "Adsorption of F2 on Ru(0001), changing how the surface is ended"], "definition": "The energy of the slab with one adsorbate, less those of the relaxed clean slab and the free adsorbate, so that a negative one means binding. It has no zero-point, thermal or spin–orbit term.", "method": "Plane-wave PAW DFT, with a dipole correction and Gaussian smearing of 0.2 eV, extrapolated to none. r²SCAN+rVV10 relaxed the slabs at a cutoff of 570 eV with a shifted 2×2 mesh, and their energies are single points with a shifted 3×3 mesh. rev-vdW-DF2, vdW-DF2 and RPBE each relaxed the lowest structure and its references again, with no search of its own (so a looser form may be lower in it) and with the slab scaled to its own lattice, at 510 eV (570 for vdW-DF2). The free adsorbate is in a box, at Γ with 0.01 eV of smearing. The DFT code's cutoffs are the middle of a smooth edge, and its single points have its search for lower electronic states. The slab's runs have no spin.", "slab": "The slab was cut from the bulk crystal, with 4 atomic layers. The lowest 2 are held at the bulk's places. Its cell has 64 Ru and 16 H, and one adsorbate on one side, which is 0.99 per nm².", "search": "The learned potential PET-MAD with D3 and another learned potential proposed poses from 208 starts and 24 further moves. DFT took a few steps in 10 trials, and went on to relax 5. The search was for the whole molecule, and didn't look for its reactions, whose products may lie much lower. Starts were put in contact, so a barrier may lie between the gas and a structure here.", "known_errors": "This sort of face wasn't checked against measurements. On others r²SCAN+rVV10 mostly bound small adsorbates too strongly, with mean errors of 23% for atoms, radicals and CO on bare metals, 31% for other molecules there and 41% on bare conducting compounds. Against the RPA on its own structures, on Cu, Ru, Mo and TiN, r²SCAN+rVV10 bound molecules more strongly by 0.42 eV on average (44%, in 38 cases), and atoms and radicals by 0.45 eV (12%, in 17). rev-vdW-DF2 did so by 21% and 13%. In 70 random cases, two searches that were at least as thorough as this one differed by over 0.05 eV in five (by up to 1.2 eV, or about 50%), and in a sixth only one of them found a minimum with the molecule whole. So a lower structure is missed in a few per cent or more. In 25 cases, 1.3 to 2 times the area moved the energy by 0.02 eV on average (1%), and 0.19 at most. On ten metallic faces two more held layers moved CO's and O's energies by 0.06 eV on average (2%), and by 0.13 at most.", "outcome": "No start stayed whole when DFT relaxed it, even one that began with no bond to the surface, so there is no value for the whole adsorbate. The rest is for the lowest product of those starts or of the same at other sites, which needn't be the lowest that there is.", "energy_of_that_product_eV": {"r²SCAN+rVV10": -5.59, "rev-vdW-DF2": -5.28, "vdW-DF2": -5.5, "RPBE": -4.93}, "agreement": "The 4 functionals agree on the sign. They span 0.66 eV, or 12% of r²SCAN+rVV10's value.", "in_r²SCAN+rVV10": {"geometry": {"about": "A bond here is a distance within 0.4 Å of the sum of two covalent radii, or 0.3 Å with H.", "binding": "It is split into HF (with H from the slab, with no bond to the surface) and F (bonded to the surface's Ru). Within the adsorbate 1 F–F bond opened. Within the slab 3 Ru–H bonds opened.", "bonds_to_the_surface": {"adsorbate F to surface H (which had bonds to 3 Ru)": {"ang": [0.94], "bond_index_ICOBI": [0.66]}, "adsorbate F to surface Ru (which had 3 H among its neighbours)": {"ang": [2.27, 2.29, 2.34], "bond_index_ICOBI": [0.14, 0.13, 0.11]}}, "height_of_its_lowest_F_over_the_outermost_Ru_ang": 1.7, "largest_move_in_the_slab_but_for_H_ang": {"Ru": 0.04}, "shortest_distance_to_its_periodic_images_ang": 9.24}, "rVV10's_term_within_the_whole_eV": -0.12, "bader_charges_e": {"net_on_the_adsorbate's_atoms": -1.46, "at_its_closest_bonds_before_and_after": {"surface H (which had bonds to 3 Ru)": [-0.25, 0.74], "adsorbate F": [0.0, -0.77], "surface Ru (which had 3 H among its neighbours)": [0.21, 0.3]}}, "dipole_of_the_free_adsorbate_debye": 0.0, "work_function_clean_and_covered_eV": [5.08, 5.75], "d_band_centre_of_the_clean_site_from_the_fermi_level_eV": {"Ru": -1.82}, "other_relaxed_structures": [{"binding": "It is split into HF (with H from the slab, bonded to the surface's Ru) and F (bonded to the surface's H and Ru). Within the adsorbate 1 F–F bond opened. Within the slab 3 Ru–H bonds opened.", "energy_from_the_same_zero_eV": -5.55}], "structure": {"about": "In Å, from the slab's nearest atom, with z along the outward normal.", "cell_ang": [[10.788, 0.0, 0.0], [-5.394, 9.343, 0.0], [0.0, 0.0, 24.0]], "adsorbate": ["F -0.01 0.81 0.47", "F 0.02 -1.18 -1.16"], "nearest_atoms_of_the_slab": ["H 0.00 0.00 0.00", "Ru 1.32 -0.47 -2.87", "Ru -1.32 -0.47 -2.88", "Ru 0.00 -2.77 -2.88", "H -1.36 1.13 -1.86", "H 1.36 1.13 -1.85", "H 2.72 -1.24 -1.85", "H -2.71 -1.25 -1.85", "H 1.38 -3.58 -1.84", "H -1.38 -3.58 -1.84", "H 0.01 3.45 -1.83", "Ru 0.00 1.90 -2.86", "Ru 2.71 -2.79 -2.87", "Ru -2.70 -2.79 -2.86"]}}, "as_the_other_functionals_relaxed_it": {"rev-vdW-DF2": {"lattice_longer_by_percent": 0.5, "bond_from_its_F_to_H_ang": 0.95}, "vdW-DF2": {"lattice_longer_by_percent": 3.6, "bond_from_its_F_to_H_ang": 0.95}, "RPBE": {"lattice_longer_by_percent": 1.4, "bond_from_its_F_to_H_ang": 0.94}}, "orbital_levels_from_the_vacuum_eV": {"about": "An empty level within 1.2 eV of the vacuum is left out.", "r²SCAN+rVV10": {"free_adsorbate": {"highest_filled": -9.88, "lowest_empty": -5.14}}}, "runs_below": "They are those on the slab with its adsorbate, and any that ran out of memory. The references' had like inputs, and are left out with their warnings. The first steps were stopped after six on purpose, which the DFT code can call a failure.", "run_times": ["relaxations with a learned potential, and not DFT (82 atoms): 24 s on one shared H100.", "search for poses with the learned potential PET-MAD-S 1.6.0 and D3 (82 atoms): 671 s on 16 vCPUs (AMD EPYC).", "r²SCAN+rVV10 first steps from several poses in the DFT code, 3 runs (82 atoms): 297 to 606 s each on 8 vCPUs (AMD EPYC).", "r²SCAN+rVV10 relaxation, 3 runs (82 atoms): 297 to 1,294 s each on 8 vCPUs (AMD EPYC, Intel Xeon).", "r²SCAN+rVV10 single point, 2 runs (82 atoms): 278 to 1,199 s each on 8 vCPUs (AMD EPYC, Intel Xeon).", "rev-vdW-DF2 relaxation (82 atoms): 236 s on 8 vCPUs (Intel Xeon).", "rev-vdW-DF2 single point (82 atoms): 105 s on 8 vCPUs (AMD EPYC).", "vdW-DF2 relaxation (82 atoms): 209 s on 8 vCPUs (AMD EPYC).", "vdW-DF2 single point (82 atoms): 119 s on 8 vCPUs (Intel Xeon).", "RPBE relaxation (82 atoms): 138 s on 8 vCPUs (AMD EPYC).", "RPBE single point (82 atoms): 77 s on 8 vCPUs (AMD EPYC)."]}